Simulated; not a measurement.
{"property": "hyperfine couplings of a paramagnetic defect, as ESR and ENDOR would see them", "host": "silicon", "formula": "Si", "defect": "Zn on a site of Si next to an interstitial O", "symbol": "Zn_Si–O_i", "charge": -1, "spin_S": "1/2", "method": "Every coupling is calculated by DFT, and not measured, in the plane-wave PAW program VASP 6.6.1 (a patched build), with the tensors as in Szász, Hornos, Marsman and Gali (Phys. Rev. B 88, 075202). Each is under its method's name: the screened hybrid HSE06; DD-PBE0, an unscreened hybrid with a share of 1/ε∞ = 0.089 of exact exchange (with ε∞ from HSE06 in our DFT code); the meta-GGA r²SCAN; or the GGA PBEsol. With less exact exchange a trapped carrier tends to spread further. The cell has 216 sites, on r²SCAN's lattice from our DFT code, with the Γ point alone, a cutoff of 400 eV and the PAW files O, Si_GW and Zn_GW. The starting structure and the spin came from an earlier search over sites, shapes and spins, in r²SCAN and HSE06 in our DFT code. HSE06 relaxed it at that spin, aiming at forces under 0.05 eV/Å. Each method was then made self-consistent at that one structure and spin, from HSE06's orbitals. To show the one k-point's error, which is probably smaller in the hybrids, PBEsol was also run on a 2×2×2 Monkhorst–Pack mesh. The contact term includes VASP's perturbative term for the core's polarisation at O, which VASP finds with a GGA's potential in every method. It leaves out the frozen core's polarisation at Si and Zn. The calculation is scalar-relativistic, with no spin–orbit coupling, and so has no g shift and no orbital term. It has no vibrations either. Nuclear spins, moments and abundances are from EasySpin's table, after Stone (IAEA INDC(NDS)-0658 and 0650). For Zn the quadrupole moment is from Stone's later table (INDC(NDS)-0833).", "lab_check": "For nuclei other than transition-metal guests' own, the method passed its check against 73 measured couplings of 45 centres: HSE06's median error in a coupling's size was 7%, with 65 within 30%. DD-PBE0's was 7%, r²SCAN's 10% and PBEsol's 19%. HSE06's median error in 16 measured quadrupole couplings' sizes was 8%, and 58 of 71 centres had the point group of their source's model. Signs weren't checked, and many of the measured values were read from abstracts or from others' tables. Another 8 measured centres have no finished calculation.", "known_error": "In tests in HSE06 on a few centres, the largest coupling of the atom with the most spin changed by up to 7% in a cell twice as large (5 centres, in SiC, AlN, Si₃N₄ and HfO₂), by up to 3% with a higher cutoff and finer grids (9 centres), and by under 1% when relaxed further (10). In the first two of those tests, weaker couplings changed by up to 11% and 6%. All of those were at the Γ point. For five more centres in smaller cells of InGaZnO₄, In₂O₃ and ZnO, three of them at a mean-value point, the higher cutoff and finer grids changed none by over 4%. In narrower gaps the spin reaches further, and the errors are larger: for Se⁺ in Si, in PBEsol, 512 sites on a mesh changed the nearest Si's coupling by about 20%, and a weaker one by over a factor of two. Each PAW file was tested on a few small radicals or free ions, against all-electron X2C in PySCF in the same functional, with the coupling's operator by our own code. Each isotope below has VASP's error in a for the worst test with s-like spin, and for the worst with pure p or d spin, whose a comes from polarisation alone, where there was such a test. Those errors are percentages of the all-electron HSE06 value, and a positive one lies on the side away from zero. With p or d spin, much of r²SCAN's and PBEsol's difference from HSE06 in a is this error in the core's treatment, so b and the atoms' spins compare the functionals more fairly. The field gradients weren't tested in that way. Quadrupole couplings of B, Zn, Ga, Ge and In may be somewhat off. Searching 61 defects again, with three times the random moves, found a lower state at 7 of their 183 stable charges (4%).", "definitions": "Couplings are for H = S·A·I, with the state's whole spin S, and include the sign of the isotope's magnetic moment. The isotropic part a is the contact term. The axial part b is half of the dipolar principal value of largest size, so an axial tensor has a + 2b along its axis and a − b across it. At g = 2, 28.0 MHz splits a line by 1 mT. Vzz is the electric field gradient's principal value of largest size, and η is |Vxx − Vyy|/|Vzz|. In the methods other than HSE06, b and Vzz are from the principal values whose axes lie nearest to HSE06's. An atom's spin is the net spin, in electrons, of all the space that is nearer to it than to any other atom, so a vacancy's is shared among its neighbours. The parts by angular momentum are those within its PAW sphere, which misses much of a diffuse orbital and can take in some of a neighbour's. Places are in Å from the defect's middle. They and the axes are in the Cartesian frame of the primitive cell below. A small v is a vacancy.", "structure_in_HSE06": {"in_words": "One Zn lies on a 4-fold site of Si, with 4 Si at 2.34 to 2.48 Å and 1 O at 2.90 Å. One O lies between the sites, with 2 Si at 1.63 Å. Those two atoms are 2.90 Å apart. Of the host's other atoms, these have drawn apart: Si–Si from 2.36 to 3.20 Å.", "atoms_as_element_x_y_z_spin": ["Zn -0.30 1.00 1.00 0.15", "O 0.30 -1.00 -1.00 0.05", "Si 1.49 -0.22 -0.22 0.28", "Si -0.44 -2.03 -2.03 0.01", "Si -1.55 -0.57 2.20 0.00", "Si -1.56 2.20 -0.57 0.00", "Si 1.31 2.23 2.23 0.15", "Si -1.66 -3.34 -0.54 0.00", "Si -1.66 -0.54 -3.34 0.00", "Si 2.64 -1.87 0.95 0.03", "Si 2.64 0.95 -1.87 0.03"]}, "spin_on_all_atoms_by_element": {"HSE06": {"O": 0.05, "Si": 0.81, "Zn": 0.14}, "DD-PBE0": {"O": 0.04, "Si": 0.82, "Zn": 0.13}, "r²SCAN": {"O": 0.04, "Si": 0.82, "Zn": 0.14}, "PBEsol": {"O": 0.03, "Si": 0.85, "Zn": 0.11}, "PBEsol on the mesh": {"O": 0.04, "Si": 0.82, "Zn": 0.13}}, "isotopes": {"¹⁷O": {"I": "5/2", "γ/2π_MHz/T": -5.774, "Q_barn": -0.0256, "natural_abundance_percent": 0.038, "tests_on_radicals": {"with s-like spin": {"all_electron_a_in_HSE06_MHz": -275, "VASP's_error_percent": {"HSE06": 3, "r²SCAN": 15, "PBEsol": 6}}, "with pure p spin": {"all_electron_a_in_HSE06_MHz": -58.8, "VASP's_error_percent": {"HSE06": 5, "r²SCAN": 69, "PBEsol": 19}}, "VASP's_error_in_b_in_HSE06_percent": 2}}, "⁶⁷Zn": {"I": "5/2", "γ/2π_MHz/T": 2.669, "Q_barn": 0.122, "natural_abundance_percent": 4.1, "tests_on_radicals": {"with s-like spin": {"all_electron_a_in_HSE06_MHz": 577, "VASP's_error_percent": {"HSE06": -2, "r²SCAN": -1, "PBEsol": 0}}, "VASP's_error_in_b_in_HSE06_percent": 3}}, "²⁹Si": {"I": "1/2", "γ/2π_MHz/T": -8.465, "natural_abundance_percent": 4.6832, "tests_on_radicals": {"with s-like spin": {"all_electron_a_in_HSE06_MHz": -416, "VASP's_error_percent": {"HSE06": 1, "r²SCAN": -5, "PBEsol": 2}}, "with pure p spin": {"all_electron_a_in_HSE06_MHz": -145, "VASP's_error_percent": {"HSE06": 3, "r²SCAN": -15, "PBEsol": 8}}, "VASP's_error_in_b_in_HSE06_percent": -1}}}, "about_the_shells": "No symmetry was imposed on the runs. The approximate point group has those of the crystal's operations that keep the nearby atoms within 0.07 Å (0.2 Å in a flexible network, if its bonds match), and the main spins and their couplings within 15%, in HSE06 or on a mesh if one was run. Spins and tensors are averaged over it, since the supercell and its k-point often have less symmetry than the defect. Where they split like nuclei by more than that, the group found is too low. A shell is the nuclei of one element that lie about as far from the defect's middle and whose principal values match within about 5% of the largest, by symmetry or by chance. Its values are their mean, and its place, neighbours and axis are those of one of them. Only the defect's own atoms, those with the most spin and the most strongly coupled are given, and none that lies nearly as close to the defect's image in the next cell. The values are for one frozen structure, whose spin can be gathered on fewer atoms than ESR finds. A real centre that hops or tunnels between like distortions shows their average, and one on another of the host's sites may differ.", "approximate_point_group": "Cs", "shells": [{"nucleus": "¹⁷O", "count": 1, "role": "the defect's own", "place_Å": "0.30 -1.00 -1.00", "from_the_nearest_atom_with_the_most_spin_Å": 1.63, "neighbours": "2 Si at 1.63 Å", "spin_on_each_atom": {"HSE06": 0.046, "DD-PBE0": 0.041, "r²SCAN": 0.043, "PBEsol": 0.032, "PBEsol on the mesh": 0.044}, "spin_in_its_sphere_in_HSE06": {"s": 0.004, "p": 0.03}, "isotropic_a_MHz": {"HSE06": -36.0, "DD-PBE0": -31.9, "r²SCAN": -38.1, "PBEsol": -25.6, "PBEsol on the mesh": -30.1}, "core's_part_of_a_in_HSE06_MHz": 4.75, "axial_b_MHz": {"PBEsol": -3.81, "PBEsol on the mesh": -6.05}, "principal_values_in_HSE06_MHz": [-48.8, -29.9, -29.3], "axis_of_b_in_HSE06": "-0.50 0.61 0.61", "quadrupole_coupling_eQVzz/h_MHz": {"HSE06": -5.32, "DD-PBE0": -5.14, "r²SCAN": -5.06, "PBEsol": -4.87, "PBEsol on the mesh": -4.91}, "η_in_HSE06": 0.32}, {"nucleus": "⁶⁷Zn", "count": 1, "role": "the defect's own", "place_Å": "-0.30 1.00 1.00", "from_the_nearest_atom_with_the_most_spin_Å": 2.48, "neighbours": "4 Si at 2.34 to 2.48 Å", "spin_on_each_atom": {"HSE06": 0.145, "DD-PBE0": 0.134, "r²SCAN": 0.136, "PBEsol": 0.113, "PBEsol on the mesh": 0.132}, "spin_in_its_sphere_in_HSE06": {"s": -0.001, "p": 0.065, "d": 0.013}, "isotropic_a_MHz": {"HSE06": -13.5, "DD-PBE0": -9.6, "r²SCAN": -10.2, "PBEsol": -1.59, "PBEsol on the mesh": -2.69}, "axial_b_MHz": {"HSE06": 11.5, "DD-PBE0": 10.8, "r²SCAN": 11.2, "PBEsol": 8.96, "PBEsol on the mesh": 10.4}, "principal_values_in_HSE06_MHz": [-27.0, -23.1, 9.57], "axis_of_b_in_HSE06": "-0.25 0.68 0.68", "quadrupole_coupling_eQVzz/h_MHz": {"HSE06": 34.0, "DD-PBE0": 33.4, "r²SCAN": 33.8, "PBEsol": 32.6, "PBEsol on the mesh": 30.7}, "η_in_HSE06": 0.19}, {"nucleus": "²⁹Si", "count": 1, "role": "the one with the most spin in HSE06", "place_Å": "1.49 -0.22 -0.22", "neighbours": "1 O at 1.63 Å, 2 Si at 2.32 Å and 1 Zn at 2.48 Å", "spin_on_each_atom": {"HSE06": 0.278, "DD-PBE0": 0.245, "r²SCAN": 0.256, "PBEsol": 0.196, "PBEsol on the mesh": 0.217}, "spin_in_its_sphere_in_HSE06": {"s": 0.03, "p": 0.106, "d": 0.003}, "isotropic_a_MHz": {"HSE06": -257, "DD-PBE0": -219, "r²SCAN": -250, "PBEsol": -174, "PBEsol on the mesh": -199}, "axial_b_MHz": {"HSE06": -36.4, "DD-PBE0": -31.9, "r²SCAN": -33.2, "PBEsol": -25.3, "PBEsol on the mesh": -27.5}, "principal_values_in_HSE06_MHz": [-330, -222, -220], "axis_of_b_in_HSE06": "-0.57 0.58 0.58"}, {"nucleus": "²⁹Si", "count": 1, "place_Å": "1.31 2.23 2.23", "from_the_nearest_atom_with_the_most_spin_Å": 3.46, "neighbours": "3 Si at 2.33 to 2.36 Å and 1 Zn at 2.36 Å", "spin_on_each_atom": {"HSE06": 0.148, "DD-PBE0": 0.136, "r²SCAN": 0.141, "PBEsol": 0.112, "PBEsol on the mesh": 0.132}, "spin_in_its_sphere_in_HSE06": {"s": 0.015, "p": 0.054, "d": 0.003}, "isotropic_a_MHz": {"HSE06": -127, "DD-PBE0": -110, "r²SCAN": -122, "PBEsol": -90.9, "PBEsol on the mesh": -103}, "axial_b_MHz": {"HSE06": -17.7, "DD-PBE0": -16.0, "r²SCAN": -16.6, "PBEsol": -12.6, "PBEsol on the mesh": -15.3}, "principal_values_in_HSE06_MHz": [-163, -111, -108], "axis_of_b_in_HSE06": "0.53 0.60 0.60"}, {"nucleus": "²⁹Si", "count": 1, "place_Å": "-0.15 3.54 3.54", "from_the_nearest_atom_with_the_most_spin_Å": 5.56, "neighbours": "4 Si at 2.36 to 2.37 Å", "spin_on_each_atom": {"HSE06": 0.058, "DD-PBE0": 0.057, "r²SCAN": 0.056, "PBEsol": 0.053, "PBEsol on the mesh": 0.057}, "spin_in_its_sphere_in_HSE06": {"s": 0.005, "p": 0.015, "d": 0.003}, "isotropic_a_MHz": {"HSE06": -41.8, "DD-PBE0": -37.8, "r²SCAN": -41.1, "PBEsol": -32.7, "PBEsol on the mesh": -39.4}, "axial_b_MHz": {"HSE06": -5.87, "DD-PBE0": -5.64, "r²SCAN": -5.66, "PBEsol": -5.13, "PBEsol on the mesh": -5.45}, "principal_values_in_HSE06_MHz": [-53.6, -37.1, -34.8], "axis_of_b_in_HSE06": "0.64 -0.54 -0.54"}, {"nucleus": "²⁹Si", "count": 1, "place_Å": "1.17 4.92 4.92", "from_the_nearest_atom_with_the_most_spin_Å": 7.27, "neighbours": "4 Si at 2.35 to 2.36 Å", "spin_on_each_atom": {"HSE06": 0.035, "DD-PBE0": 0.035, "r²SCAN": 0.035, "PBEsol": 0.033, "PBEsol on the mesh": 0.036}, "spin_in_its_sphere_in_HSE06": {"s": 0.004, "p": 0.01, "d": 0.001}, "isotropic_a_MHz": {"HSE06": -34.4, "DD-PBE0": -32.7, "r²SCAN": -35.9, "PBEsol": -29.7, "PBEsol on the mesh": -30.6}, "axial_b_MHz": {"HSE06": -3.66, "DD-PBE0": -3.52, "r²SCAN": -3.65, "PBEsol": -3.1, "PBEsol on the mesh": -3.73}, "principal_values_in_HSE06_MHz": [-41.7, -31.4, -30.0], "axis_of_b_in_HSE06": "0.65 0.54 0.54"}, {"nucleus": "²⁹Si", "count": 2, "place_Å": "2.64 -1.87 0.95", "from_the_nearest_atom_with_the_most_spin_Å": 2.32, "neighbours": "4 Si at 2.32 to 2.37 Å", "spin_on_each_atom": {"HSE06": 0.033, "DD-PBE0": 0.032, "r²SCAN": 0.029, "PBEsol": 0.028, "PBEsol on the mesh": 0.031}, "spin_in_its_sphere_in_HSE06": {"s": 0.003, "p": 0.008, "d": 0.003}, "isotropic_a_MHz": {"HSE06": -22.5, "DD-PBE0": -21.6, "r²SCAN": -21.9, "PBEsol": -20.0, "PBEsol on the mesh": -22.2}, "axial_b_MHz": {"HSE06": -3.3, "DD-PBE0": -3.0, "r²SCAN": -2.81, "PBEsol": -2.45, "PBEsol on the mesh": -2.59}, "principal_values_in_HSE06_MHz": [-29.1, -19.9, -18.5], "axis_of_b_in_HSE06": "-0.48 0.73 -0.48"}, {"nucleus": "²⁹Si", "count": 2, "place_Å": "3.90 -0.51 -3.23", "from_the_nearest_atom_with_the_most_spin_Å": 3.87, "neighbours": "4 Si at 2.36 to 2.37 Å", "spin_on_each_atom": {"HSE06": 0.026, "DD-PBE0": 0.027, "r²SCAN": 0.028, "PBEsol": 0.027, "PBEsol on the mesh": 0.026}, "spin_in_its_sphere_in_HSE06": {"s": 0.003, "p": 0.01, "d": 0.001}, "isotropic_a_MHz": {"HSE06": -21.5, "DD-PBE0": -20.4, "r²SCAN": -23.6, "PBEsol": -19.2, "PBEsol on the mesh": -24.4}, "axial_b_MHz": {"HSE06": -3.3, "DD-PBE0": -3.37, "r²SCAN": -3.44, "PBEsol": -3.35, "PBEsol on the mesh": -3.03}, "principal_values_in_HSE06_MHz": [-28.1, -18.4, -18.0], "axis_of_b_in_HSE06": "0.64 -0.55 -0.53"}], "agreement_between_methods": {"about": "Each is against HSE06. The overlap is 1 − Σ|s − s′|/Σ(|s| + |s′|) over all atoms, and is 1 where their spins are the same. The counts and the mean are over the shells above that have a principal value of 5 MHz or more in HSE06, and the mean is of the changes' sizes, in the principal value whose axis lies nearest to that of HSE06's largest.", "DD-PBE0": {"overlap_of_the_atoms'_spins": 0.94, "shells_with_the_same_sign_of_a": "8 of 8", "same_strongest_shell": true, "mean_change_in_the_largest_principal_value_percent": 10}, "r²SCAN": {"overlap_of_the_atoms'_spins": 0.95, "shells_with_the_same_sign_of_a": "8 of 8", "same_strongest_shell": true, "mean_change_in_the_largest_principal_value_percent": 5}, "PBEsol": {"overlap_of_the_atoms'_spins": 0.82, "shells_with_the_same_sign_of_a": "8 of 8", "same_strongest_shell": true, "mean_change_in_the_largest_principal_value_percent": 25}}, "host_crystal": {"space_group": "Fd-3m", "primitive_cell_Å": ["0.0000 2.7221 -2.7221", "-2.7221 -2.7221 0.0000", "0.0000 2.7221 2.7221"], "supercell_matrix": [[-3, -6, -3], [-3, 0, 3], [-3, 0, -3]], "nearest_image_Å": 16.3}, "run_times": ["a rough start in PBEsol or PBEsol+U, an HSE06 relaxation, and the couplings in HSE06 and then in the three other methods, and in PBEsol on a mesh, in VASP (217 atoms): 4,754 s on 32 vCPUs (Intel Xeon)."]}